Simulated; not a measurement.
{"formula": "Mo4InAlC2", "space_group": "P-6m2", "property": "relaxed structure and formation energy", "method": {"name": "r²SCAN", "program": "dft", "known_error": "On alloys and other crystals with few anions or none in our tests, it missed measured formation enthalpies by 0.05 eV per atom and volumes by 1.5% on average. Its competing phases and elements may have used any of our builds. Put on one zero, their energies agreed within 0.13 meV per atom in nine of ten, but about one magnetic run in fifty ended in another state."}, "notes": ["A learned potential took the relaxation's first steps, and DFT finished it. No distortion of lower symmetry was looked for, except any that an order of spins or orbitals brings, so the crystal may be unstable against one.", "The hull is built from a list of measured and predicted phases of these elements, in the same method. Most of those were relaxed by a learned potential and then loosely by DFT, which in a few left the potential's cell as it was.", "In our tests the cohesive energies of 22 transition metals missed by 0.4 eV per atom on average, and a compound carries its elements' errors in proportion.", "The states at the Fermi level are averaged over about 0.1 eV.", "A label such as Mo1 counts that element's sites, in the structure's order.", "Our list of phases has no other structure of this formula, so none was compared."], "structure": {"cell": {"a": 3.058, "c": 13.705}, "sites": [["Mo", "2g", 0, 0, 0.3446], ["Mo", "2h", "1/3", "2/3", 0.1741], ["In", "1a", 0, 0, 0], ["Al", "1d", "1/3", "2/3", 0.5], ["C", "2i", "2/3", "1/3", 0.2584]], "relaxed_in": "r²SCAN", "before_relaxation": {"source": "a calculated one from the Open Quantum Materials Database", "space_group": "P-6m2", "cell": {"a": 3.076, "c": 13.755}, "sites": [["Mo", "2g", 0, 0, 0.3447], ["Mo", "2h", "1/3", "2/3", 0.1741], ["In", "1a", 0, 0, 0], ["Al", "1d", "1/3", "2/3", 0.5], ["C", "2i", "2/3", "1/3", 0.2585]]}}, "values": {"formation_energy_eV_per_atom": -0.09, "energy_above_hull_meV_per_atom": 96, "cohesive_energy_eV_per_atom": 5.56, "band_gap_eV": 0.0, "states_at_fermi_level_per_eV_per_atom": 0.53, "unenhanced_sommerfeld_coefficient_mJ_per_K2_per_mol_of_atoms": 1.26, "density_g_per_cm3": 8.22, "volume_Å3_per_atom": 13.88, "magnetic_order": "none", "dimensions_of_bonding": 3, "is_polar": false, "nearest_neighbours_Å": {"Mo–C": 2.11, "Mo–Al": 2.77, "Mo–In": 2.97}, "neighbours": {"Mo1": "3 C at 2.12 Å, 3 Al at 2.77 Å and 9 Mo (3 at 2.93 and 6 at 3.06 Å)", "Mo2": "3 C at 2.11 Å, 9 Mo (3 at 2.93 and 6 at 3.06 Å) and 3 In at 2.97 Å", "In": "6 Mo at 2.97 Å and 6 In at 3.06 Å [anticuboctahedron]", "Al": "6 Mo at 2.77 Å and 6 Al at 3.06 Å [anticuboctahedron]", "C": "6 Mo (3 at 2.11 and 3 at 2.12 Å) [CMo₆ octahedron]"}, "lowest_mixture_of_other_formulas": [{"formula": "MoC", "space_group": "P-6m2", "share_of_atoms": 0.5, "formation_energy_eV_per_atom": -0.159, "structure_is_from": "the Materials Project"}, {"formula": "Mo3Al", "space_group": "Pm-3n", "share_of_atoms": 0.262, "formation_energy_eV_per_atom": -0.257, "structure_is_from": "the Materials Project"}, {"formula": "MoIn4", "space_group": "Im-3m", "share_of_atoms": 0.156, "formation_energy_eV_per_atom": -0.06, "structure_is_from": "Alexandria"}, {"formula": "Mo3Al8", "space_group": "C2/m", "share_of_atoms": 0.082, "formation_energy_eV_per_atom": -0.372, "structure_is_from": "the Materials Project"}], "energy_above_that_mixture_meV_per_atom": 96}, "notes_on_the_results": {"notes": ["Through its 3 C, each Mo shares edges with 3 Mo, and corners with 9 Mo (Mo–C–Mo 92 to 179°). That count leaves out In and Al.", "The formation energy is relative to bcc Mo, tetragonal In, fcc Al and graphite.", "No lower state came from starting with parallel or opposed spins."]}, "run_times": {"relaxation_and_ground_state": ["The learned potential PET-MAD, first guess at the structure, which DFT may not use (8 atoms): 10 s on 4 vCPUs (Intel Xeon).", "r²SCAN single point, 9 runs (8 atoms): from 9 s (432 k-points, light settings) to 24 s (432 k-points, spin-polarised, light settings) on 4 vCPUs (Intel Xeon), summing to 2.8 min.", "r²SCAN single point, 2 runs (16 atoms, 216 k-points, spin-polarised, light settings): 8 to 19 s each on 16 vCPUs.", "r²SCAN relaxation (8 atoms, 432 k-points, 6 steps): 20 s on 4 vCPUs (Intel Xeon).", "r²SCAN single point with band energies (8 atoms, 507 k-points, bands at 164 k-points): 33 s on 4 vCPUs (Intel Xeon).", "Together these used 23 vCPU-minutes."]}}